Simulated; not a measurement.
{"formula": "PrCu3Ru4O12", "space_group": "Im-3", "property": "surface energy and work function", "of": {"face": "(1 1 0)", "terminations": ["2 O, with O at 0.19 Å beneath it as cut", "2 O, with O at 0.91 Å beneath it as cut"]}, "method": {"name": "r²SCAN on a slab", "program": "our DFT code", "known_error": "In our r²SCAN tests on four faces of Fe and Ni, work functions were 0.25 to 1.0 eV too low, and Fe's mean surface energy matched measurement; other magnets' are untested."}, "notes": ["The slab was started in the crystal's magnetic order, and no other was tried at the face.", "The surface stress is rough: in our test on one face of a metal, it went from 0.8 to 1.9 N/m with the mesh and the thickness.", "The moments are sizes, for each element's outermost atoms, however deep those lie. Each is within a sphere whose radius is about 0.4 of its atom's shortest bond, so a change in that bond at the face changes the value by that alone.", "The cut breaks 10.2 Ru–O (2.00 Å), 7.6 Pr–O (2.63 Å) and 2.5 Cu–O (1.93 Å) bonds per nm², for the two new faces together.", "The slab's two sides differ, so its energy and stress are their means, and any pair of numbers is in the order of the terminations.", "The slab is bare and stoichiometric. A learned potential (PET-OMat) chose its cut and starting positions, from which r²SCAN relaxed it, with its middle held. A reconstruction may have been missed, and no other thickness was tried.", "The remaining notes are on the crystal's structure and ground state.", "Pr is calculated as trivalent, with its 4f electrons held in the core, so their moment and levels are left out. Its PAW file is pslibrary's, regenerated with an added f projector that was set by agreement with VASP.", "r²SCAN binds monovalent Cu in oxides too weakly against divalent Cu and the metal, by about 0.1 eV for each Cu atom in our test against measurement. So it makes Cu₂O unstable against CuO and Cu, though the real one is stable.", "Without a U, r²SCAN can turn an insulating oxide or halide with moments into a metal.", "r²SCAN can give a metal moments that are too large, or that the real one lacks, and can choose the wrong order."], "caution": "The crystal's structure or ground state is in some doubt; see the notes after the results.", "values": {"mean_surface_energy_J_per_m2": 1.57, "work_function_eV": [4.63, 5.05], "mean_tensile_surface_stress_averaged_over_directions_N_per_m": 1.3, "outer_atoms_move_out_from_slab_middle_A": [{"O": 0.01}, {"O": -0.15}], "moment_within_spheres_of_topmost_atoms_μB": [{"Ru": 0.82, "Cu": 0.41}, {"Ru": 0.85, "Cu": 0.39}], "their_moment_within_spheres_in_the_crystal_μB": [{"Ru": 0.83, "Cu": 0.42}, {"Ru": 0.83, "Cu": 0.42}]}, "structure": {"cell": {"a": 7.463}, "sites": [["Pr", "2a", 0, 0, 0], ["Cu", "6b", 0, 0.5, 0.5], ["Ru", "8c", 0.25, 0.25, 0.25], ["O", "24g", 0, 0.1717, 0.3071]], "relaxed_in": "r²SCAN", "starting_structure": "a calculated one from the Materials Project", "slab": {"atoms": 40, "thickness_A": 10.6, "surface_cell": {"a": 6.46, "b": 6.46, "gamma": 109.5}}}, "ground_state": {"method": "r²SCAN", "program": "our DFT code", "energy_above_hull_meV_per_atom": 11, "magnetic_order_without_4f_moments": "ferrimagnetic"}, "notes_on_the_results": {"notes": ["Another cut of this face gives 1.56 J/m², as the mean of its two sides.", "The remaining notes are on the crystal's structure and ground state.", "The ground state leaves out spin–orbit coupling, which is strong on Ru, and can change or remove the moments, and with them the order and any gap."]}, "run_times": {"this_property": ["The learned potential PET-OMat, first guess at the structure, which DFT may not use (20 atoms): 5 s on 4 vCPUs (AMD EPYC).", "The learned potential PET-OMat, screening and relaxations of candidate slabs, 4 runs: from 52 s (at most 96 atoms, 1 face) to 3.6 min (at most 137 atoms, 5 faces) on 16 vCPUs (AMD EPYC), summing to 6.8 min.", "Our DFT code, r²SCAN relaxation in a fixed cell, 5 runs (spin-polarised, cell with vacuum): from 2.0 min (40 atoms, 36 k-points, 6 steps) to 21 min (80 atoms, 24 k-points, 7 steps) on 16 vCPUs, summing to 45 min.", "Our DFT code, r²SCAN single point, 8 runs (spin-polarised): from 2.9 min (40 atoms, 81 k-points, cell with vacuum) to 22 min (80 atoms, 54 k-points, cell with vacuum) on 16 vCPUs (Intel Xeon), summing to 59 min.", "Together these used 30 vCPU-hours.", "These runs were for 5 cuts of its faces together."]}}